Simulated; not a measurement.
{"formula": "NaEuP2O7", "space_group": "P2_1/c", "property": "band gap and magnetic moments under pressure", "method": {"name": "r²SCAN, from cells of slightly less and more volume with the shape and atoms relaxed, at 0 K", "program": "dft", "known_error": "In our tests of r²SCAN on nine mostly stiff crystals without moments, the gap's dE/d ln V was on average 1.0 eV from the measured one and its dE/dP 7 meV per GPa, though a soft crystal's error per GPa can be many times that, and those tests say nothing of a magnet's slopes."}, "notes": ["The remaining notes are on the crystal's structure and ground state.", "r²SCAN puts Eu's filled 4f levels too high, which narrows the gap of a compound of divalent Eu or closes it, and its volume can be 5% too small. It also binds trivalent Eu too weakly, by about 0.6 eV for each Eu atom beyond its usual error, in our test against measurement.", "Beside the open 4f shell of trivalent Ce, Eu or Yb, the gap in r²SCAN usually opens at the 4f levels, and was 4 to 8 times too narrow in our tests on five oxides.", "r²SCAN can choose the wrong magnetic order, or give one to a crystal that really has none."], "caution": "The crystal's structure or ground state is in some doubt; see the notes after the results.", "values": {"gap_slope_with_pressure_meV_per_GPa": 51.9, "gap_slope_with_log_volume_eV": -3.99, "least_direct_gap_slope_with_log_volume_eV": -4.02, "log_moment_slope_with_log_volume": 0.17, "hydrostatic_bulk_modulus_GPa": 76.9}, "structure": {"cell": {"a": 5.264, "b": 8.414, "c": 13.439, "beta": 111.34}, "sites": [["Na", "4e", 0.1399, 0.1124, 0.4228], ["Eu", "4e", 0.4594, 0.1961, 0.7324], ["P", "4e", 0.0809, 0.5022, 0.3186], ["P", "4e", 0.2302, 0.7434, 0.9686], ["O", "4e", 0.0425, 0.16, 0.5867], ["O", "4e", 0.1328, 0.1741, 0.8244], ["O", "4e", 0.1889, 0.5705, 0.4378], ["O", "4e", 0.2236, 0.0409, 0.2309], ["O", "4e", 0.2546, 0.575, 0.2606], ["O", "4e", 0.3094, 0.7381, 0.0881], ["O", "4e", 0.4459, 0.6782, 0.929]], "relaxed_in": "r²SCAN", "starting_structure": "a calculated one from the Materials Project"}, "ground_state": {"method": "r²SCAN", "program": "dft", "energy_above_hull_meV_per_atom": 0, "band_gap_eV": 0.49, "magnetic_order": "antiferromagnetic", "kind_of_order_is_decided_in_this_method": false}, "notes_on_the_results": {"notes": ["With 2% less and more volume (steps of 0.02 in ln V), and the shape and atoms relaxed, in the same magnetic order, the pressure changes by +1.63 and −1.45 GPa, which is a bulk modulus of 76.9 GPa. Each 1% of volume changes a by 0.24%, b by 0.49% and c by 0.26%, and the angles too.", "The r²SCAN gap changes by +84 meV when squeezed and by −76 meV when stretched, so dE/d ln V is −3.99 eV and dE/dP is 51.9 meV per GPa.", "The least direct gap changes by +84 meV when squeezed and by −77 meV when stretched, so its dE/d ln V is −4.02 eV and its dE/dP is 52.2 meV per GPa.", "The integral of the spin density's size, which is 0.57 μB per atom, changes by −0.31% when squeezed and by +0.35% when stretched, so d ln m/d ln V is 0.17.", "The remaining notes are on the crystal's structure and ground state.", "Its Eu has a moment of about 6 μB, which marks it as trivalent, or nearly so. The real trivalent ion has no moment in its ground state, since its orbital moment, which is left out here, cancels its spin. r²SCAN also puts its one empty majority-spin 4f level at or just above the Fermi level, which closes any real gap or makes it far too narrow.", "The magnetic order is undecided, since the lowest states are too close to rank with confidence."]}, "run_times": {"this_property": ["r²SCAN relaxation in a fixed cell, 7 runs (44 atoms, 72 k-points, spin-polarised): from 83 s (2 steps) to 10 min (7 steps) on 16 vCPUs, summing to 45 min.", "r²SCAN single point with band energies, 3 runs (44 atoms, 72 k-points, bands at 34 k-points, spin-polarised): 2.6 to 3.4 min each on 16 vCPUs (Intel Xeon), summing to 8.9 min.", "Together these used 14 vCPU-hours."]}}